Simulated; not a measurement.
{"formula": "WMoO6", "space_group": "R3m", "property": "electric field gradients and quadrupole couplings", "method": {"name": "r²SCAN", "program": "dft", "known_error": "In our tests on 74 crystals, 83 quadrupole couplings of various elements lay typically 10% from the measured ones, and within 25% four times in five, though small ones can be far off."}, "notes": ["The gradients are for atoms at rest. Vzz is the tensor's principal value of largest size. A coupling is the size of eQVzz/h, for the isotope's tabulated quadrupole moment Q (Stone, IAEA, INDC(NDS)-0833, 2021). A site's number counts its element's sites in the structure's order.", "Spin–orbit coupling is left out, which can move the gradients at and beside W. In our tests it moved some heavy elements' by next to nothing, and Bi's in Bi₂Se₃ by over half.", "We haven't compared a gradient at W with measurement, so the known error doesn't cover it.", "The remaining notes are on the crystal's structure and ground state.", "The gap in r²SCAN is typically 20 to 30% too narrow, by our tests."], "structure": {"cell": {"a": 5.403, "c": 13.37}, "sites": [["W", "3a", 0, 0, 0], ["Mo", "3a", 0, 0, 0.4995], ["O", "9b", 0.1656, 0.8344, 0.6045], ["O", "9b", 0.1663, 0.8337, 0.1048]], "relaxed_in": "r²SCAN", "starting_structure": "a calculated one from the Alexandria database"}, "values": {"sites": {"W": {"Vzz_1e21_V_per_m2": 14.1, "asymmetry": 0.0}, "Mo": {"Vzz_1e21_V_per_m2": 4.56, "asymmetry": 0.0, "isotope": "95Mo", "quadrupole_coupling_size_MHz": 2.42, "highest_NQR_line_MHz": 0.727}, "O1": {"Vzz_1e21_V_per_m2": 3.56, "asymmetry": 0.27, "Vzz_axis": "at 16° to its shortest bond (to W)", "isotope": "17O", "quadrupole_coupling_size_MHz": 2.2, "highest_NQR_line_MHz": 0.651}, "O2": {"Vzz_1e21_V_per_m2": 3.72, "asymmetry": 0.2, "Vzz_axis": "at 19° to its shortest bond (to Mo)", "isotope": "17O", "quadrupole_coupling_size_MHz": 2.3, "highest_NQR_line_MHz": 0.686}}}, "ground_state": {"method": "r²SCAN", "program": "dft", "energy_above_hull_meV_per_atom": 23, "magnetic_order": "none"}, "notes_on_the_results": {"notes": ["By Löwdin's projections, O1's p orbital along the axis of Vzz holds 1.56 electrons, and the two across it 1.64 each on average; O2's p orbital along the axis of Vzz holds 1.54 electrons, and the two across it 1.62 each on average. These counts move charge from anions to cations, so they compare only between sites with like neighbours, and to about 0.03 electron. In our tests an imbalance of under 0.2 electron followed the gradient poorly.", "The remaining notes are on the crystal's structure and ground state.", "Another structure of this formula, one from our own calculations in space group Pmn2_1, lies 19 meV per atom below the crystal."]}, "run_times": {"this_property": ["r²SCAN single point with electric field gradients (8 atoms, 7×7×7 k-mesh): 6 s on 4 vCPUs (AMD EPYC).", "r²SCAN single point (8 atoms, 7×7×7 k-mesh): 7 s on 4 vCPUs (AMD EPYC).", "Together these used 52 vCPU-seconds."]}}